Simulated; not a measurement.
{"formula": "InCl3", "space_group": "C2/m", "property": "relaxed structure and ground state", "method": {"name": "vdW-DF-cx", "program": "VASP 6.6.1", "in_general": "The crystal is relaxed with density functional theory in VASP, a plane-wave PAW code, using vdW-DF-cx, a nonlocal van der Waals functional, with spin. DFT starts from a learned potential's guess (PET-MAD or PET-OMat) where that lies near the starting structure, and from the starting structure too where the guess goes far. A few collinear magnetic orders are tried wherever a moment survives, and the relaxation keeps the starting symmetry unless such an order lowers it. All this is at 0 K, for perfectly ordered crystals, without zero-point energy, spin–orbit coupling or a Hubbard U. VASP gives the energies, forces and stresses, and our own optimiser moves the atoms and the cell, with the stress corrected for the finite cutoff."}, "values": {"volume_Å3_per_atom": 27.18, "density_g_per_cm3": 3.38, "formation_energy_eV_per_atom": -1.269, "band_gap_eV": 3.49, "least_direct_gap_eV": 3.59, "magnetic_order": "none"}, "structure": {"cell": {"a": 6.435, "b": 11.136, "c": 6.421, "beta": 109.06}, "sites": [["In", "4g", 0, 0.1665, 0], ["Cl", "4i", 0.2244, 0, 0.2403], ["Cl", "8j", 0.2469, 0.1757, 0.7624]], "relaxed_in": "vdW-DF-cx", "starting_structure": "a calculated one from the Materials Cloud three-dimensional crystals database, as copied in the data set Massive Atomic Diversity", "before_relaxation": {"space_group": "C2/m", "cell": {"a": 6.454, "b": 11.174, "c": 6.597, "beta": 108.52}, "sites": [["In", "4g", 0, 0.1666, 0], ["Cl", "4i", 0.2167, 0, 0.2319], ["Cl", "8j", 0.2466, 0.1786, 0.7694]]}}, "notes_on_the_results": {"notes": ["Relaxed InCl₃: space group C2/m, 8 atoms in the primitive cell, 27.18 Å³ per atom, 3.38 g/cm³", "Neighbours: In has 6 Cl at 2.54 Å [InCl₆ octahedron, angles 86 to 93°]. Cl1 has 2 In at 2.54 Å (94° apart). Cl2 has 2 In at 2.54 Å (94° apart). The shortest In–In distance is 3.71 Å.", "The strongest bonds, judged by their lengths, form layers, and the shortest contact between those is Cl–Cl at 3.77 Å.", "Formation energy: −1.269 eV per atom, from tetragonal In (space group I4/mmm) and Cl₂ molecules.", "Magnetism: no moments survive from a start with parallel spins.", "Band gap (vdW-DF-cx): 3.49 eV, indirect, from the zone-boundary point k = (0, 1, 0) to Γ. The least direct gap is 3.59 eV, at Γ. Here k is in the reciprocal axes of the conventional cell."]}, "run_times": {"this_calculation": ["VASP, vdW-DF-cx single point (8 atoms, 3×3×3 k-mesh, spin-polarised, light settings): 47 s on 16 vCPUs (AMD EPYC).", "The learned potential PET-OMat, finite-difference Hessian to precondition DFT's relaxation, 2 runs (8 atoms): 15 to 16 s each on 4 vCPUs (Intel Xeon).", "VASP, vdW-DF-cx relaxation, 2 runs (8 atoms): 2.2 min (3×3×3 k-mesh, 4 steps) and 2.4 min (96 k-points, 3 steps) on 16 vCPUs.", "VASP, vdW-DF-cx single point with band energies (8 atoms, 36 k-points, bands at 138 k-points): 2.3 min on 16 vCPUs (AMD EPYC).", "Together these used 2.1 vCPU-hours."]}}